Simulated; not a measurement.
{"formula": "NaTl3Pu2Se6", "space_group": "C2/m", "property": "Bader charges", "method": {"name": "r²SCAN+rVV10, with Bader's analysis of the density", "program": "our DFT code", "known_error": "In our tests on over 100 crystals, our DFT code's and VASP's mean charges of an element differed by 0.01 e in the median, and by about 0.3 e at most, in perchlorates, where our DFT code's match a calculation with all the electrons."}, "notes": ["A Bader charge is not an oxidation state: in a salt it's usually smaller, and in an alloy it also counts how the atoms share the space.", "Our own script averages the atoms' charges, and gives any maximum of the density on a bond between two like atoms of a non-metal or metalloid to those atoms.", "The values leave out spin–orbit coupling.", "The remaining notes are on the crystal's structure and ground state.", "A partly filled 5f shell has several states in r²SCAN, and a calculation can end in one that is up to 0.1 eV per atom above the lowest, with another gap and another ranking of the magnetic orders.", "r²SCAN puts the filled 5f levels of plutonium too high and the empty ones too low, so the real gap may be much wider than r²SCAN's.", "r²SCAN+rVV10 can choose the wrong magnetic order, or give one to a crystal that really has none."], "caution": "The crystal's structure or ground state is in some doubt; see the notes after the results.", "structure": {"cell": {"a": 7.29, "b": 12.547, "c": 7.914, "beta": 107.41}, "sites": [["Na", "2a", 0, 0, 0], ["Tl", "2d", 0, 0.5, 0.5], ["Tl", "4h", 0, 0.1579, 0.5], ["Pu", "4g", 0, 0.3318, 0], ["Se", "4i", 0.2873, 0, 0.7995], ["Se", "8j", 0.2494, 0.1783, 0.2138]], "relaxed_in": "r²SCAN+rVV10", "starting_structure": "a calculated one from the Alexandria database"}, "values": {"mean_charges_e": {"Na": 0.86, "Tl": 0.56, "Pu": 1.8, "Se": -1.02}, "mean_basin_volumes_Å3": {"Na": 9.7, "Tl": 30.5, "Pu": 20.2, "Se": 33.9}}, "ground_state": {"method": "r²SCAN+rVV10", "program": "our DFT code", "energy_above_hull_meV_per_atom": 7, "magnetic_order": "antiferromagnetic"}, "notes_on_the_results": {"notes": ["The remaining notes are on the crystal's structure and ground state.", "The ground state's moments on plutonium are the spins alone, without the orbital moments that spin–orbit coupling brings. The real moments on plutonium, and their order, may be quite different, or they may vanish.", "In its magnetic order, a distortion strains the crystal by up to 1.0% and shifts atoms by up to 0.01 Å, which is averaged out in the structure that is given.", "The ground state's band edges weren't searched for again with spin–orbit coupling, so its gap with that may be too wide."]}, "run_times": {"this_property": ["Our DFT code, r²SCAN+rVV10 single point with Bader charges (24 atoms, 75 k-points, spin-polarised): 11 min on 16 vCPUs (Intel Xeon)."]}}